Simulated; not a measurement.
{"molecule": "InCpMe", "what": "The cross section and rate for the ionisation of (cyclopentadienyl)(methyl)indium by electrons, with its polarisability, in the gas", "formula": "C6H8In", "ligands": {"Cp": "cyclopentadienyl", "Me": "methyl"}, "about": "Each species is calculated as one molecule in vacuum, in its lowest form found. Molecules are chosen to fill series, and some have never been made.", "series": ["The ions of MCpMe, in the gas", "The ions of InMeX, in the gas", "The ions of InCpMeₙ, in the gas"], "method": {"structure": "The lowest form found of the neutral, a doublet, from starts that the learned potential OrbMol-v2 proposed. It was relaxed in ωB97X-D3(BJ), in PySCF.", "cross_section": "The binary-encounter-Bethe (BEB) model of Kim and Rudd (Phys. Rev. A 50, 3954), a formula with no fitted constant, on the binding and kinetic energies of Hartree–Fock orbitals from PySCF 2.15.1. Those are in def2-TZVP. The level with the largest share (96%) of the orbital that ωB97X-D3(BJ)'s ion lacks is moved to ωB97M-V's vertical ionisation energy, as is any that lies above that, and the others keep Hartree–Fock's energies, which are often too deep. The rates depend strongly on those levels, so they're rougher than the peak. It's the total over all the ions that a collision gives, but leaves out excitation followed by autoionisation. Orbitals of like energies are listed together. Atoms beyond Ne have that basis uncontracted, and SBKJC core potentials, after Huo and Kim (Chem. Phys. Lett. 319, 576). Ionisation from those cores is left out.", "on_G₀W₀'s_levels": "The same sum, on ωB97X-D3(BJ)'s orbitals in that basis, with their binding energies from PySCF's G₀W₀ (density-fitted, by analytic continuation), and with no level moved. Each estimates a band of the photoelectron spectrum, without spin–orbit coupling, though beyond about 20 eV a real band often breaks up into satellites. Levels that DFT puts deeper than 40 eV only keep DFT's energies, and are marked so. A level's make-up is Löwdin's, in the free atoms' orbitals. Each spin has levels of its own, which only roughly stand for the ion's multiplets.", "dipole_and_polarisability": "ωB97M-V without its VV10 term, in PySCF, with all electrons in x2c-TZVPPall and diffuse functions. The polarisability is the electronic part alone, from the dipole in small static fields."}, "checks_against_measurements": ["On 13 measured peak cross sections of main-group molecules (etchants, CO2 and halides of Si, Ga, Ge and Sn), BEB on Hartree–Fock's levels is off by a mean of 1.54 Å² (20.6%), and it misses the limits that were set beforehand (20% in values, 50% in their differences, and 85% of those with the right sign). Its mean signed error is -9.8%, and its largest is 3.71 Å². Its differences between related molecules are 38% off, and 10 of the 11 that are clearly not zero have the right sign. On those 13, BEB on G₀W₀'s levels is off by 22.7%, and misses the limits too. On 7 more (alcohols, oxides of nitrogen and C2H2), which are too few to judge, the two are off by 12.5% and 20.6%, or 16.1% and 19.5% with a rough value for SiMe4.", "The rates, and the cross sections away from the peak, aren't checked.", "On 240 measured photoelectron bands up to 20 eV, of 50 small closed-shell molecules with no metal (matched in order), G₀W₀ is off by a mean of 0.24 eV (1.6%) and at most 1.0 eV, which passes the limit of 3% that was set beforehand. On 58 measured first bands of closed shells, many with heavy atoms, G₀W₀ is off by a mean of 0.15 eV (1.3%) and at most 0.5 eV, which passes the limit of 3% that was set beforehand. Radicals' aren't checked.", "On 16 measured polarisabilities (of hydrides, halides, three metallocenes and OsO4), ωB97M-V is off by a mean of 0.31 Å³ (3.6%), which passes the limit of 6% that was set beforehand, as do its trends. It had no case like this one, so this counts as unchecked."], "vertical_ionisation_energy_eV": {"ωB97M-V": 6.61, "PBE0-D3(BJ)": 6.53, "r²SCAN-D4": 6.57, "B2GP-PLYP-D3(BJ)": 6.48, "CCSD(T)": 6.52}, "Hartree–Fock_orbitals_[binding_eV,kinetic_eV,electrons]": [[6.9, 28.1, 1, "moved to the ionisation energy"], [8.3, 28.1, 1], [8.5, 27.9, 2], [9.2, 24.9, 1], [9.9, 24.5, 1], [12.0, 28.4, 1], [14.2, 36.6, 4], [14.7, 27.2, 2], [14.8, 33.2, 4], [15.0, 26.4, 2], [15.2, 23.0, 1], [15.5, 22.3, 1], [19.0, 26.1, 2], [19.9, 35.6, 4], [24.1, 37.5, 1], [25.0, 44.5, 1], [25.8, 48.0, 4], [27.5, 117.7, 10], [31.7, 38.4, 2], [96.9, 89.6, 6], [144.2, 59.7, 2], [305.5, 435.9, 12]], "BEB_cross_section_Å²": {"8 eV": 0.272, "10 eV": 1.23, "12 eV": 2.52, "15 eV": 4.35, "20 eV": 8.12, "30 eV": 13.4, "50 eV": 17.8, "70 eV": 18.6, "100 eV": 18.0, "200 eV": 14.2, "500 eV": 8.43, "1000 eV": 5.15}, "its_peak": {"eV": 71, "Å²": 18.6}, "BEB_rate_coefficient_for_Maxwellian_electrons_m³_per_s": {"kT = 2 eV": {"value": 1.4e-15, "with_the_methods'_highest_and_lowest_ionisation_energies": [1.4e-15, 1.5e-15]}, "kT = 3 eV": {"value": 7.4e-15, "with_the_methods'_highest_and_lowest_ionisation_energies": [7.4e-15, 7.6e-15]}, "kT = 5 eV": {"value": 3.5e-14, "with_the_methods'_highest_and_lowest_ionisation_energies": [3.5e-14, 3.5e-14]}, "kT = 10 eV": {"value": 1.5e-13, "with_the_methods'_highest_and_lowest_ionisation_energies": [1.5e-13, 1.5e-13]}}, "on_G₀W₀'s_levels": {"G₀W₀_levels_[binding_eV,kinetic_eV,electrons,make-up]": [[6.7, 31.1, 1, "45% C 2p, 31% In 5s"], [8.4, 29.8, 3, "90% C 2p"], [8.9, 27.8, 1, "76% C 2p"], [10.0, 26.5, 1, "60% C 2p, 28% In 5s"], [10.9, 28.7, 1, "69% C 2p, 20% In 5s"], [12.8, 37.2, 4, "78% C 2p"], [13.4, 35.4, 4, "70% C 2p, 27% H 1s"], [13.9, 22.9, 2, "76% C 2p"], [13.9, 26.5, 4, "59% C 2p, 36% H 1s"], [17.2, 26.7, 2, "58% C 2p, 29% H 1s"], [17.7, 36.5, 4, "48% C 2p, 25% C 2s"], [21.3, 44.6, 1, "45% C 2s, 36% H 1s"], [21.8, 51.9, 2, "45% C 2s, 22% H 1s"], [22.1, 54.4, 3, "47% C 2s, 24% C 2p"], [23.8, 113.9, 9, "91% In 4d"], [23.9, 103.7, 1, "82% In 4d"], [26.6, 38.9, 2, "62% C 2s, 24% C 2p"], [84.6, 89.9, 6, "100% In 4p", "DFT's"], [127.8, 60.5, 2, "99% In 4s", "DFT's"], [279.5, 435.5, 12, "99% C 1s", "DFT's"]], "BEB_cross_section_Å²": {"8 eV": 0.234, "10 eV": 1.19, "12 eV": 2.49, "15 eV": 4.89, "20 eV": 9.23, "30 eV": 15.3, "50 eV": 20.0, "70 eV": 20.8, "100 eV": 20.0, "200 eV": 15.8, "500 eV": 9.33, "1000 eV": 5.69}, "its_peak": {"eV": 70, "Å²": 20.8}, "BEB_rate_coefficient_for_Maxwellian_electrons_m³_per_s": {"kT = 2 eV": 1.4e-15, "kT = 3 eV": 7.8e-15, "kT = 5 eV": 3.8e-14, "kT = 10 eV": 1.6e-13}, "agreement": "Its first level, at 6.68 eV, is 1% above ωB97M-V's vertical ionisation energy. Its peak is 12% above that on Hartree–Fock's levels, and its rate at kT = 3 eV is 5% above theirs."}, "in_ωB97M-V": {"dipole_moment_D": 0.96, "mean_polarisability_Å³": 17.6}, "atoms_in_ωB97X-D3(BJ)_Å": "In 0.000 0.000 0.000; C 2.667 0.229 -0.166; C 2.316 -0.806 0.745; C 1.708 -1.857 -0.002; C 1.645 -1.441 -1.365; C 2.259 -0.162 -1.459; H 3.158 1.168 0.095; H 2.534 -0.826 1.814; H 1.354 -2.808 0.397; H 1.258 -2.033 -2.195; H 2.373 0.424 -2.372; C -0.233 2.088 -0.756; H -1.226 2.462 -0.474; H 0.563 2.694 -0.302; H -0.120 2.055 -1.849", "run_times": ["ωB97X-D3(BJ) relaxations of a neutral species, with its vibrations, and its single points in four functionals and with spin–orbit coupling, and its ions at that structure, its Hartree–Fock orbitals and its dipole in small fields, in PySCF (15 atoms): 892 s on 8 vCPUs (AMD EPYC).", "ωB97X-D3(BJ) single points of a neutral and its cation, with the neutral's Hartree–Fock orbitals and G0W0 levels, in PySCF (15 atoms): 157 s on 8 vCPUs (AMD EPYC)."]}